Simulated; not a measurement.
{"formula": "Ba3MgNb2O9", "space_group": "P-3m1", "property": "formation and cohesive energy", "units": {"formation energy": "eV per atom", "cohesive energy": "eV per atom"}, "notes": ["The measured volume is a single paper's, mostly at room temperature, and other papers' can differ from it by 1 or 2%.", "These energies are for 0 K, without zero-point motion, and without spin–orbit coupling unless their method names it.", "The starting structure is a measured one from the Crystallography Open Database, with 15 atoms in the primitive cell.", "A method without structure_from relaxed the crystal itself. Its time sums all of its runs on this crystal, with any search of magnetic orders. A method with structure_from starts from that ground state, whose runs its time leaves out, and so does one with relaxed_again_from, which then relaxes the crystal by its own method. Runs on elements and free atoms, which many crystals share, are mostly left out too. Machines differ, so like runs' times can differ severalfold. K-points are counted before symmetry."], "calculated": {"the local density approximation": [{"method": "LDA", "program": "dft", "notes": ["Its PAW files were made for PBE, and in tests two programs' LDA formation energies typically differed by 0.01 eV per atom, and by 0.02 in oxides."], "values": {"formation energy": -3.306}, "volume_above_measured_percent": -4.0, "vCPU_hours": 0.06, "longest_run": "LDA relaxation (15 atoms, 4×4×4 k-mesh, 8 steps): 13 s on 4 vCPUs (Intel Xeon)"}], "GGAs": [{"method": "BLYP", "program": "dft", "values": {"formation energy": -3.052}, "volume_above_measured_percent": 6.0, "vCPU_hours": 0.071, "longest_run": "BLYP relaxation (15 atoms, 4×4×4 k-mesh, 7 steps): 14 s on 4 vCPUs (Intel Xeon)"}, {"method": "PBE", "program": "dft", "values": {"formation energy": -2.924}, "volume_above_measured_percent": 2.6, "vCPU_hours": 0.066, "longest_run": "PBE relaxation (15 atoms, 4×4×4 k-mesh, 6 steps): 12 s on 4 vCPUs (Intel Xeon)"}, {"method": "PBEsol", "program": "dft", "values": {"formation energy": -3.025}, "volume_above_measured_percent": -1.2, "vCPU_hours": 0.069, "longest_run": "PBEsol relaxation (15 atoms, 4×4×4 k-mesh, 7 steps): 13 s on 4 vCPUs (Intel Xeon)"}, {"method": "revPBE", "program": "dft", "values": {"formation energy": -2.758}, "volume_above_measured_percent": 4.8, "vCPU_hours": 0.073, "longest_run": "revPBE relaxation (15 atoms, 4×4×4 k-mesh, 6 steps): 14 s on 4 vCPUs (Intel Xeon)"}, {"method": "RPBE", "program": "dft", "values": {"formation energy": -2.74}, "volume_above_measured_percent": 5.7, "vCPU_hours": 0.063, "longest_run": "RPBE relaxation (15 atoms, 4×4×4 k-mesh, 6 steps): 14 s on 4 vCPUs (Intel Xeon)"}], "GGAs with dispersion forces": [{"method": "PBE+D3", "program": "dft", "values": {"formation energy": -3.01}, "volume_above_measured_percent": 0.3, "vCPU_hours": 0.064, "longest_run": "PBE+D3 relaxation (15 atoms, 4×4×4 k-mesh, 5 steps): 12 s on 4 vCPUs (Intel Xeon)"}, {"method": "revPBE+D3", "program": "dft", "values": {"formation energy": -2.916}, "volume_above_measured_percent": 0.5, "vCPU_hours": 0.062, "longest_run": "revPBE+D3 single point (15 atoms, 243 k-points): 11 s on 4 vCPUs (Intel Xeon)"}], "meta-GGAs": [{"method": "r²SCAN", "program": "dft", "values": {"formation energy": -3.215, "cohesive energy": 6.3}, "volume_above_measured_percent": 0.5, "vCPU_hours": 0.072, "longest_run": "r²SCAN relaxation (15 atoms, 4×4×4 k-mesh, 5 steps): 13 s on 4 vCPUs (Intel Xeon)"}, {"method": "r²SCAN+D3", "program": "dft", "values": {"formation energy": -3.26}, "volume_above_measured_percent": -0.5, "vCPU_hours": 0.081, "longest_run": "r²SCAN+D3 relaxation (15 atoms, 4×4×4 k-mesh, 6 steps): 15 s on 4 vCPUs (Intel Xeon)"}, {"method": "r²SCAN+D4", "program": "dft", "values": {"formation energy": -3.266}, "volume_above_measured_percent": -0.1, "vCPU_hours": 0.068, "longest_run": "r²SCAN+D4 single point (15 atoms, 4×4×4 k-mesh, spin-polarised): 12 s on 4 vCPUs (Intel Xeon)"}, {"method": "r²SCAN+rVV10", "program": "dft", "values": {"formation energy": -3.287, "cohesive energy": 6.47}, "volume_above_measured_percent": -0.5, "vCPU_hours": 0.096, "longest_run": "r²SCAN+rVV10 single point with band energies (15 atoms, 4×4×4 k-mesh, bands at 39 k-points): 13 s on 4 vCPUs (Intel Xeon)"}], "hybrid functionals": [{"method": "B3LYP", "program": "dft", "values": {"formation energy": -3.194}, "volume_above_measured_percent": 2.9, "vCPU_hours": 0.28, "longest_run": "B3LYP single point with band energies (15 atoms, 36 k-points, bands at 1 k-point): 25 s on 16 vCPUs (AMD EPYC)"}, {"method": "HSE06", "program": "dft", "values": {"formation energy": -3.024}, "volume_above_measured_percent": -0.3, "vCPU_hours": 0.21, "longest_run": "HSE06 relaxation (15 atoms, 18 k-points, 6 steps): 17 s on 16 vCPUs (AMD EPYC)"}, {"method": "HSE06+D3", "program": "dft", "values": {"formation energy": -3.133}, "volume_above_measured_percent": -3.2, "vCPU_hours": 0.24, "longest_run": "HSE06+D3 relaxation (15 atoms, 18 k-points, 7 steps): 18 s on 16 vCPUs (AMD EPYC)"}, {"method": "HSEsol", "program": "dft", "values": {"formation energy": -3.126}, "volume_above_measured_percent": -2.8, "vCPU_hours": 0.59, "longest_run": "HSEsol relaxation (15 atoms, 18 k-points, 7 steps): 79 s on 16 vCPUs (Intel Xeon)"}, {"method": "PBE0", "program": "dft", "values": {"formation energy": -3.054}, "volume_above_measured_percent": -0.3, "vCPU_hours": 0.27, "longest_run": "PBE0 relaxation (15 atoms, 18 k-points, 6 steps): 29 s on 16 vCPUs (Intel Xeon)"}, {"method": "r²SCAN0", "program": "dft", "values": {"formation energy": -3.249}, "volume_above_measured_percent": -1.2, "vCPU_hours": 0.3, "longest_run": "r²SCAN0 relaxation (15 atoms, 18 k-points, 6 steps): 26 s on 16 vCPUs (AMD EPYC)"}, {"method": "r²SCANh", "program": "dft", "values": {"formation energy": -3.228}, "volume_above_measured_percent": -0.2, "vCPU_hours": 0.26, "longest_run": "r²SCANh single point with band energies (15 atoms, 36 k-points, bands at 2 k-points): 21 s on 16 vCPUs (Intel Xeon)"}]}}